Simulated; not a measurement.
{"formula": "La2Cu2O2TeS", "space_group": "P4mm", "property": "point defect", "of": {"defect": "O vacancy"}, "method": {"name": "DD-RSH-CAM supercell at one k-point, with the atoms held where r²SCAN left them after a search in PBEsol, and corrected for its size", "program": "VASP 6.6.1, with our DFT code for the band gap and the permittivities, and pydefect 0.10.1 for the correction", "known_error": "Seven anion vacancies' levels were 0.2 eV from measured ones on average."}, "notes": ["Charges from +2 to 0 were calculated, in a supercell of 64 atoms whose images lie 11.5 Å apart. There, at one mean-value k-point, away from Γ, VASP relaxed five defect structures with PBEsol, and then, with r²SCAN, the best at each charge that the defect held. A relaxation stops, often at its first step in the second functional, once it is predicted to gain under 4 meV more in the first or 8 meV in the second, and that gain is counted. One that runs out of steps may have up to 50 meV left. The size correction (after Kumagai and Oba) uses a static permittivity of 17 to 23 by axis.", "The remaining notes are on the crystal's structure and ground state.", "r²SCAN puts Cu's and Ag's filled d levels too high, so such a compound's gap is typically 0.6 to 1.1 eV too narrow, and can close.", "With spin–orbit coupling a gap in r²SCAN is usually too narrow, so it needn't be nearer the real one than the gap without."], "caution": "Some of these results are doubtful; see the notes after them.", "values": {"host_band_gap_eV": 2.59, "stable_charges": [2, 1, 0], "further_charges_may_be_stable": true, "transition_levels": [{"charges": "+2/+1", "above_valence_band_eV": 0.73, "below_conduction_band_eV": 1.86}, {"charges": "+1/0", "above_valence_band_eV": 1.73, "below_conduction_band_eV": 0.85}]}, "structure": {"cell": {"a": 4.075, "c": 9.011}, "sites": [["La", "1a", 0, 0, 0], ["La", "1b", 0.5, 0.5, 0.2725], ["Cu", "2c", 0.5, 0, 0.6798], ["O", "2c", 0.5, 0, 0.1371], ["Te", "1a", 0, 0, 0.488], ["S", "1b", 0.5, 0.5, 0.8194]], "relaxed_in": "r²SCAN", "starting_structure": "a calculated one from the Open Quantum Materials Database"}, "ground_state": {"method": "r²SCAN", "program": "our DFT code", "energy_above_hull_meV_per_atom": 25, "magnetic_order": "none"}, "notes_on_the_results": {"notes": ["VASP then ran DD-RSH-CAM on three of the defect's structures and on the perfect cell, with the atoms held. Those are the states that were stable in r²SCAN or might become so, and the hybrid hasn't tested any other charge. The valence-band top is the perfect cell's highest level, moved by r²SCAN's step from its k-point to the true top, and the gap of 2.6 eV is DD-RSH-CAM's by our DFT code. These values leave out spin–orbit coupling, which narrows the ground state's gap by 0.13 eV. DD-RSH-CAM's share of exact exchange falls from 100% at short range to 14% at long range, which is the inverse of the crystal's electronic permittivity, and is half way between at 0.4 Å. In our tests DD-RSH-CAM gives Cu₂O its measured gap, but makes those of CuCl, CuBr and CuI 0.5 to 0.8 eV too wide.", "As the Fermi level rises through the gap, the defect's charge goes from +2 to +1, then 0. (+2/+1) lies 0.73 eV above the valence-band top and 1.86 eV below the conduction-band bottom. (+1/0) lies 1.73 eV above the valence-band top and 0.85 eV below the conduction-band bottom. No negative state was found to be stable in the gap.", "Counting from the valence-band top, the study from r²SCAN's energies, in HSE06's gap of 2.3 eV, has (+2/+1) at 0.66 eV; (+1/0) at 1.60 eV. That puts (+2/+1) 1.64 eV and (+1/0) 0.70 eV below HSE06's conduction-band bottom.", "At a charge of +2, its 4 nearest La (at first 2.38 Å away) move about 0.25 Å outwards, and its 4 nearest O (at first 2.88 Å away) move about 0.15 Å inwards. At a charge of +1, with one unpaired electron and 84% of the atoms' spin on four La, its 4 nearest La (at first 2.38 Å away) move about 0.15 Å outwards, and its 4 nearest O (at first 2.88 Å away) move about 0.1 Å inwards. At a charge of 0, its 4 nearest La (at first 2.38 Å away) move about 0.1 Å outwards, and its 4 nearest O (at first 2.88 Å away) move about 0.05 Å inwards.", "Much of the conduction-band bottom lies on La, whose 4f levels r²SCAN misplaces, so the defect's levels are less sure than usual. No run was made at a negative charge, since the search stops where PBEsol shows no level of the defect's own for more electrons, so such a state isn't ruled out."]}, "run_times": {"this_property": ["Our DFT code, r²SCAN DFPT permittivity and Born charges with their ground state (8 atoms, 100 k-points, 324-point k-mesh for the density and further k-points of its own for the field's response): 74 s on 4 vCPUs (AMD EPYC).", "Our DFT code, RPA@r²SCAN dielectric matrix at one q-point with its ground state (8 atoms, 4 k-points, 1,343 empty bands, 150 eV screening cutoff): 19 s on 16 vCPUs (AMD EPYC).", "Our DFT code, DD-RSH-CAM single point (8 atoms, 64 k-points): 52 s on 16 vCPUs (Intel Xeon).", "Our DFT code, DD-RSH-CAM's screened stand-in single point with band energies (8 atoms, 64 k-points, bands at 1 k-point): 54 s on 16 vCPUs (AMD EPYC).", "Our DFT code, r²SCAN single point (8 atoms, 64 k-points): 10 s on 4 vCPUs (AMD EPYC).", "Our DFT code, HSE06 single point with band energies (8 atoms, 64 k-points, bands at 1 k-point): 45 s on 16 vCPUs (AMD EPYC).", "Our DFT code, r²SCAN single point with band energies (8 atoms, 128 k-points, bands at 4 k-points): 12 s on 4 vCPUs (AMD EPYC).", "Our DFT code, r²SCAN DFPT Γ-point phonons, permittivity and Born charges with their ground state (8 atoms, 100 k-points, 324-point k-mesh for the density and further k-points of its own for the field's response): 37 s on 16 vCPUs (AMD EPYC).", "pydefect, finite-size charge corrections, 7 runs: 2 to 3 s each on 4 vCPUs, summing to 16 s.", "Its runs, timed or not, include those on the perfect crystal, and the semilocal search for the defect's structures."]}}